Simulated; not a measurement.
{"formula": "La6Ir2AuTe3", "space_group": "C2/m", "property": "electric field gradients and quadrupole couplings", "method": {"name": "r²SCAN+rVV10", "program": "dft", "known_error": "These runs use's own PAW data, which differ from the ground state's."}, "notes": ["The gradients are for atoms at rest. Vzz is the tensor's principal value of largest size. A coupling is the size of eQVzz/h, for the isotope's tabulated quadrupole moment Q (Stone, IAEA, INDC(NDS)-0833, 2021). A site's number counts its element's sites in the structure's order.", "Spin–orbit coupling is left out, which can move the gradients at and beside Ir, Au and Te. In our tests it moved some heavy elements' by next to nothing, and Bi's in Bi₂Se₃ by over half."], "caution": "Some of these results are doubtful; see the notes after them.", "values": {"sites": {"La1": {"Vzz_1e21_V_per_m2": -5.89, "asymmetry": 0.25, "isotope": "139La", "quadrupole_coupling_size_MHz": 29.3, "highest_NQR_line_MHz": 6.25}, "La2": {"Vzz_1e21_V_per_m2": -5.94, "asymmetry": 0.19, "isotope": "139La", "quadrupole_coupling_size_MHz": 29.6, "highest_NQR_line_MHz": 6.32}, "Ir": {"Vzz_1e21_V_per_m2": -6.7, "asymmetry": 0.45, "isotope": "191Ir", "quadrupole_coupling_size_MHz": 132, "highest_NQR_line_MHz": 68.3}, "Au": {"Vzz_1e21_V_per_m2": 6.18, "asymmetry": 0.55, "Vzz_axis": "at 47° to its shortest bond (to La)", "isotope": "197Au", "quadrupole_coupling_size_MHz": 81.7, "highest_NQR_line_MHz": 42.9}, "Te1": {"Vzz_1e21_V_per_m2": 5.8, "asymmetry": 0.97}, "Te2": {"Vzz_1e21_V_per_m2": 5.14, "asymmetry": 0.44}}}, "structure": {"cell": {"a": 7.458, "b": 12.919, "c": 8.063, "beta": 108.01}, "sites": [["La", "4i", 0.2837, 0, 0.7898], ["La", "8j", 0.2481, 0.1772, 0.2152], ["Ir", "4g", 0, 0.3325, 0], ["Au", "2a", 0, 0, 0], ["Te", "2d", 0, 0.5, 0.5], ["Te", "4h", 0, 0.1602, 0.5]], "relaxed_in": "r²SCAN+rVV10", "starting_structure": "a calculated one from the Alexandria database"}, "ground_state": {"method": "r²SCAN+rVV10", "program": "dft", "energy_above_hull_meV_per_atom": 38, "magnetic_order": "none"}, "notes_on_the_results": {"notes": ["At Au, a coarser mesh of k-points changes the gradient by 6%.", "By Löwdin's projections in the DFT code, Au's d orbitals hold 9.61 electrons, and dxy + dx²−y² − (dxz + dyz)/2 − dz² is −0.02, with z along the axis of Vzz. These counts move charge from anions to cations, so they compare only between sites with like neighbours, and to about 0.03 electron. A positive imbalance makes Vzz more positive, but uneven p orbitals, which aren't counted, often outweigh it.", "The gradient at Au is less sure than the known error says. Those of linear gold(I) were 11 to 38% too small, and those of square-planar gold(III) up to 1.9 mm/s off, most of all where the measured one is near zero.", "The gradient at Ir is less sure than the known error says.", "At La1, La2, Ir, Te1 and Te2, a coarser mesh of k-points may change the gradient by up to a quarter, or by 0.04 × 10²¹ V/m² where it is small.", "Where the asymmetry is near 1, Vzz's sign and axis say little."]}, "run_times": {"this_property": ["r²SCAN+rVV10 single point with electric field gradients (12 atoms, 567 k-points): 78 s on 16 vCPUs (Intel Xeon).", "r²SCAN+rVV10 single point with electric field gradients on a coarser k-mesh as a check (12 atoms, 240 k-points): 69 s on 4 vCPUs (Intel Xeon).", "r²SCAN+rVV10 single point (12 atoms, 240 k-points): 41 s on 16 vCPUs (AMD EPYC).", "Together these used 36 vCPU-minutes."]}}